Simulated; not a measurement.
{"formula": "CaVF5", "space_group": "P2_1/c", "property": "relaxed structure and formation energy", "method": {"name": "r²SCAN+U (U = 1 eV on V)", "program": "dft", "known_error": "On oxides and halides with a U in our tests, it missed measured formation enthalpies by 0.03 eV per atom and volumes by 1% on average. Its competing phases and elements may have used any of our builds. Put on one zero, their energies agreed within 0.13 meV per atom in nine of ten, but about one magnetic run in fifty ended in another state."}, "notes": ["A learned potential took the relaxation's first steps, and DFT finished it. No distortion of lower symmetry was looked for, except any that an order of spins or orbitals brings, so the crystal may be unstable against one.", "The hull is built from a list of measured and predicted phases of these elements, in the same method. Most of those were relaxed by a learned potential and then loosely by DFT, which in a few left the potential's cell as it was.", "The energies of the metals with a U, and of O₂, F₂ and Cl₂, each have a shift that is fitted to measured formation enthalpies.", "In our tests on fluorides of Cr and Co, the method favoured the metal's higher valence by about 0.2 eV per metal atom, which bears on the energy above the hull.", "A label such as F1 counts that element's sites, in the structure's order.", "The formation energy is relative to fcc Ca, V's fitted energy and F₂'s fitted energy.", "The relaxed crystal is itself among the listed phases, one from the Materials Project.", "In our tests on five chlorides and bromides, the gap in r²SCAN with a U was up to 1.5 eV too narrow. We have tested no fluoride, whose gap may be several eV too narrow.", "r²SCAN+U can choose the wrong magnetic order, or give one to a crystal that really has none."], "caution": "Some of these results are doubtful; see the notes after them.", "values": {"formation_energy_eV_per_atom": -3.649, "energy_above_hull_meV_per_atom": 0, "band_gap_eV": 2.01, "gap_is_direct": true, "least_direct_gap_eV": 2.01, "density_g_per_cm3": 3.12, "volume_Å3_per_atom": 14.15, "magnetic_order": "antiferromagnetic", "kind_of_order_is_decided_in_this_method": true, "net_moment_μB_per_formula_unit": 0.0, "dimensions_of_bonding": 3, "is_polar": false, "nearest_neighbours_Å": {"V–F": 1.87, "Ca–F": 2.22}, "neighbours": {"Ca": "7 F at 2.22 to 2.42 Å", "V": "6 F at 1.87 to 2.01 Å [VF₆ octahedron, angles 82 to 97°]", "F1 and F2": "1 V at 1.93 to 1.96 Å and 2 Ca at 2.31 to 2.42 Å", "F3 and F5": "1 V at 1.87 to 1.88 Å and 1 Ca at 2.22 Å", "F4": "2 V at 2.00 and 2.01 Å (145° apart) and 1 Ca at 2.39 Å"}, "shortest_distances_of_other_pairs_Å": {"Ca–V": 3.51, "V–V": 3.82, "Ca–Ca": 3.83}, "lowest_mixture_of_other_formulas": [{"formula": "VF3", "space_group": "R-3c", "share_of_atoms": 0.571, "formation_energy_eV_per_atom": -3.192}, {"formula": "CaF2", "space_group": "Fm-3m", "share_of_atoms": 0.429, "formation_energy_eV_per_atom": -4.259, "structure_is_from": "the Materials Project"}], "energy_above_that_mixture_meV_per_atom": 0}, "structure": {"cell": {"a": 5.447, "b": 10.133, "c": 7.644, "beta": 110.15}, "sites": [["Ca", "4e", 0.0357, 0.0208, 0.2569], ["V", "4e", 0.3892, 0.2467, 0.5995], ["F", "4e", 0.0984, 0.1219, 0.5562], ["F", "4e", 0.1395, 0.1128, 0.0002], ["F", "4e", 0.3258, 0.6396, 0.3627], ["F", "4e", 0.3553, 0.1934, 0.3403], ["F", "4e", 0.389, 0.6023, 0.803]], "relaxed_in": "r²SCAN+U (U = 1 eV on V)", "before_relaxation": {"source": "a calculated one from the Alexandria database", "space_group": "P2_1/c", "cell": {"a": 5.557, "b": 10.289, "c": 7.785, "beta": 110.17}, "sites": [["Ca", "4e", 0.0332, 0.0202, 0.2558], ["V", "4e", 0.3905, 0.2471, 0.5991], ["F", "4e", 0.1071, 0.1187, 0.5577], ["F", "4e", 0.1392, 0.1125, 0.0015], ["F", "4e", 0.3264, 0.6365, 0.361], ["F", "4e", 0.3524, 0.195, 0.3388], ["F", "4e", 0.3784, 0.6048, 0.806]]}}, "notes_on_the_results": {"notes": ["Through its 7 F, Ca shares edges with 2 Ca and 2 V, and corners with 4 V. Through its 6 F, V shares edges with 2 Ca, and corners with 4 Ca and 2 V (V–F–V 145°).", "Another structure of this formula, one from the Materials Project in space group C2/c, lies 3 meV per atom below the crystal, which counts as a tie, and its volume is about 3% larger.", "Occupations of the d shells' natural orbitals, out of 1 for each spin, with U = 1 eV on V: V, majority 0.99 × 2, 0.23, 0.16, 0.13 and minority 0.19, 0.15, 0.10, 0.07 × 2.", "The electrons with a U may settle in several states, and this is the lowest that a search found in this cell.", "The band gap is direct, at the zone-boundary point k = (0.5, 0, 0). The valence bands are as high at the zone-boundary point k = (0.5, 0.5, 0), to within 0.01 eV. Here k is in the reciprocal axes of the conventional cell."]}, "run_times": {"relaxation_and_ground_state": ["The learned potential PET-OMat, first guess at the structure, which DFT may not use (28 atoms): 10 s on 4 vCPUs (AMD EPYC).", "r²SCAN+U single point, 16 runs (spin-polarised): from 12 s (56 atoms, 9 k-points, light settings) to 87 s (28 atoms, 108 k-points) on 16 vCPUs (AMD EPYC), summing to 6.2 min.", "r²SCAN+U single point, 8 runs (28 atoms, light settings): from 16 s (20 k-points) to 36 s (20 k-points, spin-polarised) on 4 vCPUs (AMD EPYC), summing to 3.1 min.", "r²SCAN+U search for the lowest filling of the orbitals, 2 runs (28 atoms, 6 k-points, spin-polarised, light settings): 17 s to 4.8 min each on 4 vCPUs (AMD EPYC).", "r²SCAN+U relaxation (28 atoms, 24 k-points, spin-polarised, 6 steps): 21 s on 16 vCPUs (AMD EPYC).", "r²SCAN+U single point with band energies, 2 runs (28 atoms, 108 k-points, spin-polarised): 57 s (bands at 67 k-points) and 91 s (bands at 107 k-points) on 16 vCPUs (AMD EPYC).", "Together these used 2.9 vCPU-hours."]}}